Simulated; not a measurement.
{"formula": "SrMgIrZn2", "space_group": "P4/mmm", "property": "Mössbauer parameters", "of": {"nucleus": "193Ir"}, "method": {"name": "r²SCAN", "program": "dft", "known_error": "These runs use's own PAW data, which differ from the ground state's."}, "notes": ["Spin–orbit coupling is left out, which can move the gradients at and beside Ir. In our tests it moved some heavy elements' by next to nothing, and Bi's in Bi₂Se₃ by over half."], "structure": {"cell": {"a": 4.868, "c": 4.886}, "sites": [["Sr", "1a", 0, 0, 0], ["Mg", "1c", 0.5, 0.5, 0], ["Ir", "1d", 0.5, 0.5, 0.5], ["Zn", "2e", 0, 0.5, 0.5]], "relaxed_in": "r²SCAN", "starting_structure": "a calculated one from the Alexandria database"}, "values": {"sites": {"Ir": {"isomer_shift_mm_per_s": 0.81, "quadrupole_splitting_mm_per_s": 2.54, "Vzz_1e21_V_per_m2": 16.5, "asymmetry": 0, "Vzz_axis": "along c (towards a neighbouring Mg)"}}}, "ground_state": {"method": "r²SCAN", "program": "dft", "energy_above_hull_meV_per_atom": 67, "magnetic_order": "none"}, "notes_on_the_results": {"notes": ["The parameters are for atoms at rest. Velocities are for the γ ray of 73 keV. The splitting has the sign of eQVzz, for the ground level's tabulated quadrupole moment Q of +751 mb (Stone, IAEA, INDC(NDS)-0833, 2021).", "By Löwdin's projections in the DFT code, Ir's d orbitals hold 8.69 electrons, and dxy + dx²−y² − (dxz + dyz)/2 − dz² is −0.12, with z along the axis of Vzz. These counts move charge from anions to cations, so they compare only between sites with like neighbours, and to about 0.03 electron. A positive imbalance makes Vzz more positive, but uneven p orbitals, which aren't counted, often outweigh it.", "The isomer shift is against Ir metal, from the density at the nucleus by a straight line that is fitted to the measured shifts of 7 sites. So few sites make the known error itself unsure, and five of them are complex ions, which we calculated in salts of our own choice."]}, "run_times": {"this_property": ["r²SCAN single point with electric field gradients (5 atoms, 3,528 k-points): 55 s on 4 vCPUs (Intel Xeon).", "r²SCAN single point with electric field gradients on a coarser k-mesh as a check (5 atoms, 1,568 k-points): 37 s on 4 vCPUs (Intel Xeon).", "r²SCAN single point (5 atoms, 686 k-points): 18 s on 4 vCPUs (Intel Xeon).", "Together these used 7.3 vCPU-minutes."]}}